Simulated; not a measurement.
{"material": "amorphous SiO₂/largely crystalline HfO₂ with an oxide layer of 50% Ge and 50% Mo", "family": "dipole layers between amorphous silica and largely crystalline hafnia", "design": {"dopant": "Mo", "codopant": "Ge", "share": 50}, "added_cations_1e14_per_cm2": {"Ge": 3.63, "Mo": 3.63}, "method": "Learned potentials made this structure. NEP89 quenched the two films, and PET-MAD relaxed them, and then, with every mass set to 25 u, melted the middle of the stack at 5000 K, held it at 3200 K for 4.5 ps, cooled it to 1400 K in 9 ps and then to 100 K, and relaxed it. r²SCAN at 500 eV (PAW, Γ point, dipole correction) then relaxed it for up to 12 steps, towards 0.12 eV/Å. Atoms tagged 0 stayed where the potentials put them, and those tagged 2 moved as one body. The undoped stacks' and crystalline oxides' values were calculated beforehand in the DFT code, with the same PAW files. A threshold shift is the vacuum step of a blank, which is the same stack with a layer of HfO₂, less this stack's.", "check_against_measurements": "This method missed its check: for six elements, differences between mean shifts were 0.32 V off, where 0.25 was allowed and predicting no change gives 0.44. That supports a large change's direction, and not its size. The other quantities are unchecked. No measured shift was compared for Ge. No measured shift was compared for Mo.", "limits": "There is no silicon channel, gate metal or fixed charge, and the layer was put at the interface by hand. The potentials have no explicit long-range electrostatics. PET-MAD's energies favour large dipoles more than r²SCAN's do, so it probably exaggerates differences between layers. The slab's free faces can set its gap. The melt's height is fixed by an assumed volume for each oxide, which the added thickness mostly repeats.", "note": "This is one small glass. Its step scatters from glass to glass by 0.6 to 1.2 V, depending on the layer, so only the mean of many is a prediction. A state's shares are as the DFT code divides it among the atoms, and another division would give other shares.", "zero_of_the_shifts": "The blank only adds HfO₂ to HfO₂, which should shift nothing, yet its vacuum step lies 0.26 ± 0.05 V from that of the stack with no layer, for an unknown cause. So the zero of these shifts is unsure by about that much, and those from the blank were mostly more negative than the measured ones.", "threshold_shift_of_all_cells_V": {"mean": -0.362, "standard_error": 0.067, "cells": 127, "mean_from_the_stack_with_no_layer": -0.097}, "r2SCAN": {"vacuum_step_hafnia_less_silica_eV": -1.261, "slab_gap_eV": 1.989, "highest_filled_state_shares": {"O": 0.94, "Si": 0.0, "Hf": 0.05, "Mo": 0.01, "Ge": 0.0}, "lowest_empty_state_shares": {"O": 0.36, "Si": 0.0, "Hf": 0.05, "Mo": 0.59, "Ge": 0.0}, "threshold_shift_V": -0.383, "largest_force_left_eV_per_angstrom": 0.192, "dopants": {"Ge": {"effective_coordination_number": 4.41, "oxygen_bond_angstrom": 1.776, "share_of_its_oxygens_on_Si": 0.24, "share_of_its_oxygens_on_Hf": 0.59}, "Mo": {"effective_coordination_number": 4.05, "oxygen_bond_angstrom": 1.806, "share_of_its_oxygens_on_Si": 0.0, "share_of_its_oxygens_on_Hf": 0.79}}, "Si_O_Si_bridges": 45, "oxygens_on_one_Si": 6, "O_O_bonds": 0}, "structure_from_the_learned_potentials": {"cell_angstrom": [10.5, 10.5, 30.0], "elements": "O O O O O O Si Si Si O O O Si O Si Si Si Si O O O O O Si O O O Si O O Si O O O Si O O O Si O O Si O O O O O Si Si O Si O O O O O Si O O Si O Si O Si Si Si O O Si O O O O Hf Hf O Hf Hf O O Hf O O O Hf O O O O O O O Hf O Hf O O O O O Hf Hf O O O Hf Hf Hf O Hf O Hf O O O Hf O Hf O O O O O Hf O O O O O Hf O O Hf O Hf O O O Hf O O Hf Hf O O O O O O O Mo O O Mo O Ge O Ge O Ge O O O O O O Mo O O Mo O Ge", "tags": "1100110000001101000110000111010110110110110000010000101110000101010101111222211212222121212221212122212221121111211212122121111222121111111122121111111111111111111111111111", "positions_angstrom": [[1.041, 5.658, 11.35], [3.556, 5.57, 10.653], [2.245, 6.961, 5.984], [9.739, 0.756, 5.198], [0.784, 1.074, 10.993], [7.555, 10.466, 9.934], [4.377, 3.445, 6.766], [8.325, 4.834, 6.546], [2.793, 5.748, 6.913], [3.972, 4.904, 6.134], [1.731, 2.239, 8.836], [9.006, 8.667, 5.526], [5.428, 10.197, 12.358], [4.73, 8.782, 12.644], [6.05, 4.673, 8.774], [7.769, 0.575, 11.456], [5.438, 9.182, 6.602], [8.047, 7.608, 6.323], [8.058, 1.578, 6.969], [2.298, 3.068, 11.305], [4.019, 8.048, 10.228], [2.16, 9.079, 7.735], [0.265, 2.458, 6.774], [9.608, 6.411, 8.557], [4.755, 3.789, 8.326], [6.726, 4.006, 10.076], [2.608, 7.36, 12.396], [1.062, 10.018, 11.198], [3.973, 8.956, 5.927], [6.739, 4.396, 12.774], [6.451, 1.424, 6.846], [7.018, 9.988, 12.398], [3.022, 4.84, 13.026], [10.213, 9.863, 7.405], [10.14, 4.935, 11.107], [10.398, 3.496, 10.376], [1.187, 9.284, 5.328], [5.682, 6.182, 9.238], [3.351, 3.346, 12.474], [9.506, 5.06, 7.659], [9.352, 5.939, 10.089], [2.527, 5.847, 11.876], [5.422, 9.258, 8.245], [1.712, 4.614, 7.385], [3.032, 2.526, 6.652], [6.487, 8.022, 6.196], [5.645, 2.652, 6.134], [4.17, 6.598, 9.571], [9.346, 2.083, 6.108], [3.34, 6.514, 8.225], [2.411, 8.58, 6.199], [6.914, 4.845, 7.393], [0.314, 9.277, 12.447], [8.411, 7.38, 7.932], [0.511, 9.323, 9.878], [9.148, 0.836, 12.268], [1.171, 2.48, 10.345], [0.404, 7.352, 8.328], [8.251, 6.157, 5.609], [1.647, 2.975, 7.407], [6.047, 0.08, 6.043], [3.486, 8.491, 11.683], [5.942, 1.275, 8.379], [6.332, 3.426, 11.539], [10.173, 9.781, 5.784], [5.984, 10.44, 9.323], [8.738, 3.546, 5.625], [5.134, 0.071, 10.737], [0.667, 8.96, 8.349], [4.772, 3.135, 11.761], [2.629, 9.834, 11.465], [5.03, 0.645, 13.587], [2.826, 9.372, 15.014], [2.017, 4.393, 23.27], [9.014, 4.387, 23.276], [0.266, 0.252, 22.978], [0.271, 6.976, 24.371], [7.274, 7.252, 20.677], [5.769, 9.606, 21.125], [7.268, 5.502, 22.991], [7.213, 2.277, 16.782], [7.268, 0.253, 22.985], [5.52, 5.833, 24.802], [0.25, 2.973, 22.787], [3.767, 1.724, 24.371], [2.091, 4.116, 21.167], [2.015, 0.584, 24.788], [1.305, 1.482, 20.257], [5.514, 3.021, 24.755], [1.383, 0.782, 17.691], [2.026, 8.276, 24.734], [3.784, 8.226, 22.783], [0.262, 1.725, 24.37], [9.109, 1.466, 16.909], [3.775, 6.978, 24.37], [8.819, 1.898, 20.473], [9.021, 8.274, 24.748], [9.826, 5.603, 17.125], [2.021, 5.837, 24.794], [2.009, 3.023, 24.737], [5.521, 9.638, 23.266], [0.413, 8.012, 20.699], [9.017, 0.578, 24.796], [3.77, 0.253, 22.976], [5.525, 8.275, 24.746], [7.485, 0.37, 20.69], [9.654, 10.257, 17.746], [5.52, 4.388, 23.279], [5.758, 5.464, 16.145], [4.051, 2.344, 20.701], [1.994, 9.475, 21.219], [3.595, 5.54, 20.428], [5.512, 0.578, 24.794], [6.35, 8.39, 15.982], [5.16, 4.209, 21.102], [7.265, 1.724, 24.378], [9.256, 7.032, 20.587], [9.016, 9.638, 23.269], [3.21, 1.274, 16.11], [9.024, 5.831, 24.8], [3.775, 2.974, 22.79], [4.975, 9.288, 18.442], [3.772, 5.5, 22.986], [0.148, 3.005, 20.686], [3.144, 2.436, 13.777], [4.93, 7.059, 20.651], [8.31, 3.483, 18.328], [9.008, 3.022, 24.754], [7.263, 2.971, 22.793], [2.019, 9.642, 23.263], [8.85, 9.558, 21.26], [0.267, 5.499, 22.985], [3.916, 8.819, 20.416], [0.684, 3.346, 16.208], [7.345, 3.612, 20.304], [9.08, 4.266, 21.19], [6.456, 0.434, 16.823], [2.094, 6.861, 20.568], [2.12, 2.716, 17.56], [6.038, 1.906, 20.459], [0.265, 8.224, 22.785], [7.273, 6.978, 24.377], [8.148, 4.896, 13.989], [7.274, 8.223, 22.788], [0.606, 0.625, 14.462], [7.071, 5.495, 19.944], [0.572, 9.292, 16.45], [2.6, 8.979, 18.864], [9.455, 4.756, 12.562], [7.061, 7.977, 18.852], [9.751, 3.928, 17.174], [3.392, 3.245, 19.037], [5.907, 3.346, 18.027], [4.813, 4.604, 17.262], [5.728, 2.637, 15.394], [4.382, 1.74, 14.784], [7.809, 10.363, 18.78], [9.862, 10.299, 13.463], [3.365, 3.939, 16.429], [8.027, 8.25, 15.373], [8.675, 9.601, 14.476], [8.236, 6.761, 14.558], [3.635, 0.514, 20.024], [0.16, 9.602, 19.361], [7.094, 2.021, 11.585], [8.625, 8.72, 16.959], [1.74, 10.409, 15.743], [0.494, 3.541, 18.671], [4.137, 5.762, 18.447], [6.498, 9.242, 17.659], [8.393, 3.713, 15.637], [1.858, 10.461, 19.522]]}, "structure_after_r2SCAN": {"cell_angstrom": [10.5, 10.5, 30.0], "elements": "O O O O O O Si Si Si O O O Si O Si Si Si Si O O O O O Si O O O Si O O Si O O O Si O O O Si O O Si O O O O O Si Si O Si O O O O O Si O O Si O Si O Si Si Si O O Si O O O O Hf Hf O Hf Hf O O Hf O O O Hf O O O O O O O Hf O Hf O O O O O Hf Hf O O O Hf Hf Hf O Hf O Hf O O O Hf O Hf O O O O O Hf O O O O O Hf O O Hf O Hf O O O Hf O O Hf Hf O O O O O O O Mo O O Mo O Ge O Ge O Ge O O O O O O Mo O O Mo O Ge", "tags": "1100110000001101000110000111010110110110110000010000101110000101010101111222211212222121212221212122212221121111211212122121111222121111111122121111111111111111111111111111", "positions_angstrom": [[0.842, 5.531, 11.78], [3.199, 5.56, 10.583], [2.245, 6.961, 5.984], [9.739, 0.756, 5.198], [0.82, 1.054, 10.977], [7.589, 10.521, 9.878], [4.377, 3.445, 6.766], [8.325, 4.834, 6.546], [2.793, 5.748, 6.913], [3.972, 4.904, 6.134], [1.731, 2.239, 8.836], [9.006, 8.667, 5.526], [5.528, 10.048, 12.298], [4.803, 8.65, 12.603], [6.05, 4.673, 8.774], [7.787, 0.601, 11.411], [5.438, 9.182, 6.602], [8.047, 7.608, 6.323], [8.058, 1.578, 6.969], [2.195, 3.109, 11.327], [3.938, 7.989, 10.272], [2.16, 9.079, 7.735], [0.265, 2.458, 6.774], [9.608, 6.411, 8.557], [4.755, 3.789, 8.326], [6.831, 3.955, 9.992], [2.558, 7.308, 12.468], [1.107, 10.006, 11.199], [3.973, 8.956, 5.927], [6.437, 4.398, 12.679], [6.451, 1.424, 6.846], [7.129, 9.898, 12.294], [3.159, 4.793, 12.981], [10.213, 9.863, 7.405], [10.005, 4.874, 11.182], [10.357, 3.494, 10.362], [1.187, 9.284, 5.328], [5.58, 6.089, 9.401], [3.409, 3.325, 12.327], [9.506, 5.06, 7.659], [9.415, 5.957, 10.099], [2.393, 5.789, 11.97], [5.422, 9.258, 8.245], [1.712, 4.614, 7.385], [3.032, 2.526, 6.652], [6.487, 8.022, 6.196], [5.645, 2.652, 6.134], [4.047, 6.532, 9.629], [9.346, 2.083, 6.108], [3.34, 6.514, 8.225], [2.411, 8.58, 6.199], [6.914, 4.845, 7.393], [0.24, 9.272, 12.366], [8.411, 7.38, 7.932], [0.594, 9.31, 9.875], [9.148, 0.949, 12.223], [1.133, 2.486, 10.332], [0.404, 7.352, 8.328], [8.251, 6.157, 5.609], [1.647, 2.975, 7.407], [6.047, 0.08, 6.043], [3.465, 8.413, 11.75], [5.942, 1.275, 8.379], [6.278, 3.402, 11.416], [10.173, 9.781, 5.784], [6.008, 10.432, 9.301], [8.738, 3.546, 5.625], [5.174, -0.023, 10.718], [0.667, 8.96, 8.349], [4.699, 3.107, 11.394], [2.647, 9.795, 11.591], [5.182, 0.488, 13.54], [2.916, 9.252, 14.831], [2.07, 4.266, 22.816], [9.067, 4.259, 22.822], [0.318, 0.124, 22.524], [0.323, 6.849, 23.917], [7.559, 7.238, 20.274], [5.742, 9.515, 20.697], [7.321, 5.375, 22.537], [7.324, 2.013, 16.597], [7.321, 0.126, 22.531], [5.572, 5.705, 24.348], [0.302, 2.846, 22.333], [3.819, 1.596, 23.917], [2.203, 4.022, 20.722], [2.068, 0.456, 24.334], [1.673, 1.495, 20.037], [5.567, 2.894, 24.301], [1.503, 0.77, 17.413], [2.078, 8.149, 24.28], [3.837, 8.098, 22.328], [0.314, 1.597, 23.916], [9.249, 1.356, 16.492], [3.828, 6.851, 23.916], [8.92, 1.703, 20.138], [9.074, 8.146, 24.294], [9.815, 5.461, 16.838], [2.074, 5.709, 24.34], [2.061, 2.896, 24.283], [5.573, 9.511, 22.812], [0.684, 7.944, 20.142], [9.07, 0.451, 24.342], [3.822, 0.126, 22.522], [5.578, 8.147, 24.292], [7.433, 0.292, 20.267], [9.668, 10.18, 17.446], [5.573, 4.26, 22.824], [6.107, 5.3, 15.541], [3.93, 2.21, 20.269], [2.107, 9.425, 20.806], [3.762, 5.362, 19.893], [5.564, 0.451, 24.339], [6.451, 8.244, 15.635], [5.236, 4.093, 20.653], [7.317, 1.597, 23.924], [9.514, 6.988, 19.964], [9.069, 9.51, 22.814], [3.32, 1.202, 15.894], [9.076, 5.704, 24.346], [3.827, 2.847, 22.335], [4.852, 9.006, 17.894], [3.825, 5.373, 22.532], [0.151, 2.84, 20.26], [3.332, 2.321, 13.566], [5.017, 6.919, 20.151], [8.446, 3.261, 18.042], [9.06, 2.894, 24.299], [7.315, 2.844, 22.338], [2.071, 9.515, 22.808], [8.71, 9.351, 20.772], [0.319, 5.372, 22.531], [3.959, 8.606, 19.977], [0.792, 3.333, 15.83], [7.35, 3.56, 19.901], [9.149, 4.146, 20.744], [6.261, 0.315, 16.349], [2.346, 6.787, 20.126], [2.237, 2.717, 17.142], [6.018, 1.807, 20.047], [0.317, 8.097, 22.331], [7.325, 6.851, 23.923], [7.813, 4.882, 13.952], [7.327, 8.095, 22.333], [0.764, 0.631, 14.269], [7.22, 5.459, 19.561], [0.63, 9.242, 16.207], [2.395, 8.781, 18.535], [9.064, 4.596, 12.456], [7.108, 8.103, 18.57], [9.803, 3.786, 16.792], [3.487, 3.311, 18.619], [6.077, 3.325, 17.708], [5.084, 4.489, 16.71], [5.838, 2.631, 15.224], [4.531, 1.654, 14.622], [7.696, 10.547, 18.242], [9.9, 10.39, 13.37], [3.55, 3.879, 15.998], [8.168, 8.189, 15.117], [8.748, 9.692, 14.425], [8.409, 6.742, 14.258], [3.747, 0.379, 19.388], [0.174, 9.768, 19.108], [7.012, 1.991, 11.611], [8.692, 8.599, 16.734], [1.85, 10.325, 15.538], [0.577, 3.362, 18.282], [4.477, 5.678, 17.866], [6.43, 9.171, 17.254], [8.4, 3.55, 15.408], [1.959, 10.445, 19.122]]}, "run_times": ["melt and quench of 2 cells with the learned potential PET-MAD, 64 runs (172 atoms): 2,213 to 8,244 s each on 4 vCPUs (AMD EPYC, Intel Xeon).", "r²SCAN relaxation, 128 runs (172 atoms): 115 to 1,035 s each on 16 vCPUs (AMD EPYC, Intel Xeon).", "HSE06 single point, 4 runs (172 atoms): 483 to 725 s each on 16 vCPUs (AMD EPYC, Intel Xeon)."]}